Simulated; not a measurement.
{"formula": "Mg5AuZn4", "space_group": "P4/mmm", "property": "Bader charges", "method": {"name": "r²SCAN, with Bader's analysis of the density", "program": "our DFT code", "known_error": "In our tests on over 100 crystals, our DFT code's and VASP's mean charges of an element differed by 0.01 e in the median, and by about 0.3 e at most, in perchlorates, where our DFT code's match a calculation with all the electrons."}, "notes": ["Sites are numbered by element in the order of the structure's list, and are given only where an element's atoms differ by 0.05 e or more.", "A Bader charge is not an oxidation state: in a salt it's usually smaller, and in an alloy it also counts how the atoms share the space.", "Our own script averages the atoms' charges, and gives any maximum of the density on a bond between two like atoms of a non-metal or metalloid to those atoms.", "Electrons between the atoms, as in an electride, count as an atom's unless the density has a maximum there.", "The values leave out spin–orbit coupling."], "values": {"mean_charges_e": {"Mg": 1.56, "Au": -1.89, "Zn": -1.48}, "charges_of_unlike_sites_e": {"Zn1": -1.55, "Zn2": -1.4}, "mean_basin_volumes_Å3": {"Mg": 6.2, "Au": 30.9, "Zn": 28.0}}, "structure": {"cell": {"a": 3.305, "c": 15.928}, "sites": [["Mg", "1a", 0, 0, 0], ["Mg", "2g", 0, 0, 0.2001], ["Mg", "2g", 0, 0, 0.4019], ["Au", "1d", 0.5, 0.5, 0.5], ["Zn", "2h", 0.5, 0.5, 0.0998], ["Zn", "2h", 0.5, 0.5, 0.3001]], "relaxed_in": "r²SCAN", "starting_structure": "a calculated one from the Alexandria database"}, "ground_state": {"method": "r²SCAN", "program": "our DFT code", "energy_above_hull_meV_per_atom": 90, "magnetic_order": "none"}, "run_times": {"this_property": ["Our DFT code, r²SCAN single point with Bader charges (10 atoms, 484 k-points): 28 s on 4 vCPUs (Intel Xeon)."]}}